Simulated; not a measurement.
{"material": "amorphous Ba₀.₅Ge₀.₅O₁.₀₉N₀.₂₇ on GaN", "family": "amorphous insulators on GaN and silicon carbide", "design": {"channel": "GaN", "host": "Ba", "guest": "Ge", "share": 0.5, "nitrogen": 0.2}, "what": "one cell of amorphous Ba₀.₅Ge₀.₅O₁.₀₉N₀.₂₇", "formula": "Ba22Ge22N12O48", "method": "Quenched from the melt with the learned potential PET-MAD, which also gave the vibrations, and relaxed with its cell in r²SCAN (our DFT code). The gap with vibrations is from one snapshot, so its difference from the gap at rest is noisy. A gap is at Γ. It passes over one filled level for every 20 anions, and up to as many empty ones that are spread over fewer than ten atoms. The optical permittivity is from r²SCAN in VASP.", "check_against_measurements": {"summary": "Barriers for holes were compared with 18 photoemission values from three groups, mostly of simple oxides on GaN. A change of insulator within one group's values was 0.63 eV off, against 1.03 eV for predicting no change, but among the metal oxides alone it was hardly better than predicting no change. Barriers for electrons failed the same check (1.6 eV off, no better than no change), and oxynitrides, the interface's own dipole and the other properties are unchecked.", "properties": {"barrier for holes": {"bar": "missed, with an error in a change of 0.63 eV, where 0.5 was allowed and predicting no change gives 1.03", "least_change_taken_as_resolved": "0.65 eV"}}, "failed": {"barrier for electrons": "an error in a change of 1.63 eV, against a bar of 0.50 and 1.60 for predicting no change"}}, "known_limit": "Against 12 measured cases on GaN and SiC, ten of this method's conduction edges were within about 0.8 eV, as often high as low. MgO's was about 3 eV too low, and that of an oxide of Al and Ti 1.5 eV too high. So a change in the barrier for electrons between insulators was no better than predicting none.", "caveats": ["By our own rule, a cell is partly crystallised if its cations' strongest Bragg peak is over half a perfect crystal's. Glassy ones have 0.15 to 0.4 of it, and some lie between.", "The hybrid's gaps of these glasses can miss those of real films by about 2 eV either way. Silica's is 9.9 eV against a measured 8.9 (Afanas'ev and Stesmans, 2000), and MgO's barriers on GaN are 2.3 eV for holes and 0.1 for electrons, against a measured 1.2 and 2.8 (Supardan and colleagues, 2019)."], "quench_ps": 13.8, "partly_crystallised": false, "density_g_cm3": 4.732, "optical_permittivity_zz": 3.227, "gap_ev": {"r2scan": 2.875, "hse06": 3.818, "dielectric_dependent_pbe0": 5.065, "dielectric_dependent_pbe0_with_vibrations": 4.958}, "cations": {"Ba": {"anions_around": 5.818, "median_bond_angstrom": 2.738}, "Ge": {"anions_around": 4.0, "median_bond_angstrom": 1.791}}, "largest_force_left_ev_angstrom": 0.04, "structure_from_learned_potential": {"lattice_angstrom": [[12.435, 0.0, 0.0], [0.0, 12.435, 0.0], [0.0, 0.0, 12.435]], "sites_fractional": [["O", 0.298, 0.0214, 0.1379], ["O", 0.2544, 0.5409, 0.6417], ["O", 0.8945, 0.0049, 0.0766], ["Ge", 0.6199, 0.9016, 0.2326], ["O", 0.6066, 0.8632, 0.093], ["O", 0.375, 0.8172, 0.5746], ["Ge", 0.0171, 0.0094, 0.722], ["Ge", 0.9216, 0.6344, 0.7878], ["Ba", 0.7535, 0.1944, 0.6239], ["O", 0.9626, 0.6586, 0.2203], ["Ba", 0.1434, 0.4854, 0.8173], ["O", 0.718, 0.3592, 0.75], ["N", 0.2685, 0.2923, 0.4746], ["Ge", 0.5367, 0.3648, 0.4982], ["Ge", 0.052, 0.3862, 0.2517], ["O", 0.8769, 0.623, 0.4454], ["Ba", 0.1385, 0.8163, 0.8545], ["Ge", 0.0371, 0.2276, 0.8448], ["O", 0.3601, 0.4467, 0.8092], ["O", 0.5667, 0.8158, 0.7007], ["Ba", 0.1221, 0.1412, 0.5167], ["Ba", 0.8818, 0.5586, 0.051], ["Ba", 0.3126, 0.8792, 0.3721], ["O", 0.3864, 0.238, 0.2571], ["N", 0.5456, 0.4609, 0.9514], ["N", 0.2851, 0.8029, 0.0261], ["Ba", 0.5031, 0.0155, 0.596], ["O", 0.1048, 0.9103, 0.6748], ["O", 0.4708, 0.6181, 0.6815], ["N", 0.9478, 0.3292, 0.7952], ["Ba", 0.6062, 0.2129, 0.2879], ["O", 0.3224, 0.3882, 0.0235], ["O", 0.7224, 0.9916, 0.5219], ["O", 0.6192, 0.0886, 0.7429], ["Ge", 0.3748, 0.7339, 0.9426], ["O", 0.108, 0.9414, 0.0199], ["Ba", 0.2682, 0.506, 0.4355], ["N", 0.0237, 0.1658, 0.9757], ["O", 0.5467, 0.6486, 0.1595], ["Ba", 0.4745, 0.0462, 0.0351], ["N", 0.4807, 0.2216, 0.49], ["O", 0.0062, 0.5847, 0.686], ["O", 0.7194, 0.677, 0.0008], ["Ge", 0.979, 0.6054, 0.3492], ["Ba", 0.8626, 0.2225, 0.1096], ["Ba", 0.5271, 0.2546, 0.813], ["Ba", 0.1882, 0.6455, 0.1695], ["O", 0.6345, 0.3925, 0.1676], ["O", 0.0088, 0.6545, 0.8983], ["O", 0.6005, 0.6449, 0.3807], ["Ge", 0.4032, 0.4685, 0.9446], ["O", 0.3704, 0.6488, 0.2992], ["Ba", 0.9392, 0.8904, 0.2494], ["Ge", 0.2233, 0.9101, 0.1034], ["N", 0.3439, 0.1765, 0.6919], ["N", 0.7725, 0.37, 0.9844], ["O", 0.1744, 0.2873, 0.8509], ["Ge", 0.3826, 0.5065, 0.6813], ["O", 0.5014, 0.431, 0.3808], ["O", 0.5777, 0.2315, 0.0224], ["O", 0.1084, 0.6449, 0.3915], ["O", 0.9705, 0.4605, 0.3459], ["Ge", 0.605, 0.7264, 0.056], ["Ba", 0.0441, 0.7479, 0.5626], ["O", 0.8062, 0.2647, 0.3126], ["O", 0.1833, 0.4359, 0.2522], ["O", 0.7352, 0.8543, 0.2879], ["Ge", 0.5049, 0.6888, 0.2928], ["O", 0.9412, 0.2694, 0.5076], ["Ba", 0.8853, 0.4443, 0.583], ["Ge", 0.6313, 0.3653, 0.0272], ["O", 0.3148, 0.0722, 0.4183], ["Ge", 0.3566, 0.2047, 0.3896], ["O", 0.0349, 0.2493, 0.2963], ["O", 0.336, 0.5977, 0.9675], ["O", 0.9076, 0.8614, 0.4707], ["Ge", 0.8671, 0.9936, 0.5056], ["Ge", 0.9946, 0.0253, 0.9833], ["O", 0.5814, 0.0327, 0.2217], ["N", 0.1015, 0.129, 0.7484], ["Ba", 0.7195, 0.7754, 0.4874], ["O", 0.9669, 0.9614, 0.8543], ["Ge", 0.4381, 0.7614, 0.6843], ["O", 0.3501, 0.7647, 0.8028], ["O", 0.6763, 0.3703, 0.5077], ["O", 0.1682, 0.8484, 0.2185], ["O", 0.5164, 0.7365, 0.9432], ["O", 0.3118, 0.1181, 0.9088], ["Ba", 0.2186, 0.2201, 0.0812], ["Ba", 0.426, 0.4402, 0.1973], ["Ge", 0.9168, 0.2116, 0.3809], ["Ba", 0.7433, 0.9266, 0.7801], ["O", 0.8381, 0.525, 0.8304], ["Ba", 0.7213, 0.4817, 0.3313], ["Ge", 0.8186, 0.3752, 0.8475], ["O", 0.8337, 0.7305, 0.7382], ["N", 0.4485, 0.3938, 0.6162], ["O", 0.9964, 0.3945, 0.1243], ["Ge", 0.3633, 0.27, 0.5855], ["Ba", 0.6446, 0.6037, 0.8123], ["O", 0.5056, 0.8336, 0.2956], ["Ge", 0.2446, 0.1674, 0.7966], ["N", 0.8973, 0.0306, 0.6475], ["N", 0.9307, 0.0677, 0.3944]]}, "structure_after_r2scan": {"lattice_angstrom": [[11.945, -0.034, 0.053], [-0.034, 12.687, 0.338], [0.053, 0.338, 12.872]], "sites_fractional": [["O", 0.3215, 0.0049, 0.1029], ["O", 0.2535, 0.5404, 0.6381], ["O", 0.902, 0.0099, 0.0892], ["Ge", 0.6154, 0.8961, 0.234], ["O", 0.6166, 0.8598, 0.1006], ["O", 0.3358, 0.8111, 0.599], ["Ge", 0.0195, 0.0151, 0.7347], ["Ge", 0.9103, 0.6274, 0.7715], ["Ba", 0.7364, 0.1857, 0.6023], ["O", 0.9545, 0.651, 0.227], ["Ba", 0.1429, 0.4891, 0.8128], ["O", 0.7331, 0.3189, 0.7461], ["N", 0.2652, 0.2989, 0.4794], ["Ge", 0.5431, 0.3695, 0.4894], ["Ge", 0.0553, 0.389, 0.2628], ["O", 0.8597, 0.6122, 0.44], ["Ba", 0.1005, 0.8033, 0.8699], ["Ge", 0.042, 0.2355, 0.8449], ["O", 0.3673, 0.4506, 0.8056], ["O", 0.541, 0.8214, 0.7176], ["Ba", 0.113, 0.149, 0.5317], ["Ba", 0.8775, 0.554, 0.0542], ["Ba", 0.3429, 0.9631, 0.3002], ["O", 0.3754, 0.2216, 0.2703], ["N", 0.5579, 0.4579, 0.938], ["N", 0.2596, 0.7829, 0.0245], ["Ba", 0.4609, 0.0132, 0.6196], ["O", 0.1075, 0.9118, 0.7041], ["O", 0.4712, 0.6227, 0.6798], ["N", 0.9684, 0.3492, 0.7958], ["Ba", 0.5969, 0.2108, 0.2592], ["O", 0.3382, 0.3698, 0.0182], ["O", 0.7314, 0.9697, 0.5417], ["O", 0.602, 0.0814, 0.7475], ["Ge", 0.3606, 0.7186, 0.9502], ["O", 0.115, 0.9558, 0.0005], ["Ba", 0.2636, 0.5065, 0.4394], ["N", 0.0184, 0.1732, 0.9728], ["O", 0.5582, 0.6442, 0.1698], ["Ba", 0.5081, 0.0376, 0.0025], ["N", 0.4858, 0.2293, 0.4962], ["O", 0.0116, 0.6054, 0.6769], ["O", 0.72, 0.6829, 0.0024], ["Ge", 0.9737, 0.6045, 0.3562], ["Ba", 0.8677, 0.2323, 0.1123], ["Ba", 0.5345, 0.2566, 0.8091], ["Ba", 0.181, 0.6588, 0.1925], ["O", 0.6451, 0.3907, 0.1522], ["O", 0.9863, 0.6275, 0.8895], ["O", 0.5998, 0.6386, 0.3874], ["Ge", 0.4102, 0.4607, 0.9388], ["O", 0.3685, 0.6292, 0.2947], ["Ba", 0.944, 0.903, 0.2659], ["Ge", 0.2238, 0.9051, 0.083], ["N", 0.3482, 0.186, 0.6917], ["N", 0.7867, 0.3746, 0.9701], ["O", 0.188, 0.286, 0.8531], ["Ge", 0.3876, 0.5076, 0.6766], ["O", 0.5097, 0.4193, 0.3649], ["O", 0.5928, 0.2284, 0.0219], ["O", 0.1039, 0.6506, 0.3967], ["O", 0.9808, 0.4608, 0.359], ["Ge", 0.6054, 0.7278, 0.0643], ["Ba", 0.1097, 0.7617, 0.5673], ["O", 0.7973, 0.257, 0.3127], ["O", 0.1906, 0.4417, 0.2552], ["O", 0.7341, 0.8647, 0.2997], ["Ge", 0.5038, 0.6784, 0.297], ["O", 0.9275, 0.2672, 0.5049], ["Ba", 0.8861, 0.4437, 0.5808], ["Ge", 0.6416, 0.3646, 0.0178], ["O", 0.3144, 0.0803, 0.4465], ["Ge", 0.3554, 0.211, 0.405], ["O", 0.0378, 0.2532, 0.307], ["O", 0.3395, 0.5808, 0.9791], ["O", 0.9332, 0.8609, 0.4863], ["Ge", 0.8797, 0.9863, 0.5165], ["Ge", 0.9891, 0.0345, 0.9834], ["O", 0.5564, 0.0202, 0.2205], ["N", 0.1045, 0.1336, 0.7584], ["Ba", 0.7285, 0.7658, 0.4893], ["O", 0.9497, 0.976, 0.8619], ["Ge", 0.4162, 0.7553, 0.696], ["O", 0.3296, 0.7369, 0.8142], ["O", 0.6857, 0.3845, 0.507], ["O", 0.1676, 0.8693, 0.2071], ["O", 0.505, 0.7458, 0.9616], ["O", 0.332, 0.1175, 0.9004], ["Ba", 0.2322, 0.2042, 0.0615], ["Ba", 0.4106, 0.4404, 0.1934], ["Ge", 0.9119, 0.2095, 0.3842], ["Ba", 0.7392, 0.9278, 0.7555], ["O", 0.8158, 0.516, 0.7796], ["Ba", 0.725, 0.4813, 0.3202], ["Ge", 0.824, 0.3748, 0.8341], ["O", 0.821, 0.7324, 0.7446], ["N", 0.4514, 0.4035, 0.6046], ["O", 0.9886, 0.4008, 0.1438], ["Ge", 0.3651, 0.2801, 0.5866], ["Ba", 0.6373, 0.6301, 0.8214], ["O", 0.4989, 0.8196, 0.2908], ["Ge", 0.2519, 0.1702, 0.7977], ["N", 0.9115, 0.0425, 0.6437], ["N", 0.9307, 0.0684, 0.4028]]}, "run_times": ["r²SCAN and HSE06 on the channel's crystal in our DFT code (4 atoms): 11 s on 16 vCPUs (Intel Xeon).", "melt, quench and vibrations of the glass with PET-MAD, 6 runs (104 atoms): 1,590 to 1,900 s each on 4 vCPUs (AMD EPYC).", "r²SCAN relaxation of the glass in our DFT code, 5 runs (104 atoms): 403 to 1,474 s each on 16 vCPUs (AMD EPYC, Intel Xeon).", "levels of the glass in our DFT code, once with HSE06 and twice with dielectric-dependent PBE0, 5 runs (104 atoms): 392 to 840 s each on 16 vCPUs (AMD EPYC, Intel Xeon).", "r²SCAN relaxation of the glass in our DFT code, with no result: 1,217 s on 16 vCPUs (Intel Xeon).", "melt and quench of the insulator on the channel with PET-MAD, 10 runs (285 atoms): 791 to 2,849 s each on 16 vCPUs (AMD EPYC, Intel Xeon).", "r²SCAN relaxation of the stack in our DFT code, 10 runs (375 atoms): 544 to 3,599 s each on 16 vCPUs (AMD EPYC, Intel Xeon)."]}